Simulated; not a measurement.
{"material": "I4/mcm Nb₅Si₃(101) on Fm-3m Al(111)", "family": "joints between two conductors", "design": {"substrate": "Al", "film": "Nb5Si3", "fit": 1}, "method": "One abrupt interface between two stoichiometric slabs in vacuum, at 0 K, with the film strained to the substrate. Indices are on the axes of each space group's standard setting. Each crystal was relaxed beforehand in r²SCAN+rVV10 in VASP. The learned potential PET-MAD ranked its faces and endings, and with D3 chose the arrangement, and but for magnetic metals and some other magnets set the film's thinning and inner displacements and each slab's far face, which DFT holds as they are. r²SCAN+rVV10 in our DFT code (PAW, 480 eV, dipole correction) relaxed up to 6 Å on each side of the interface, and the same atoms of each slab alone, for up to three pairs of endings. The values are those of the pair with the highest work of separation less the cost of its two cuts, which is the potential's less what the bare slabs gain in DFT.", "check_against_measurements": {"summary": "The works were compared with published values for 30 pairs. The 6 pairs of solid elements, whose values rest on estimated surface energies, were 0.27 J/m² off (root mean square), but the 24 of a metal on a carbide, nitride or boride, mostly measured as liquid drops and then raised by 28% (the median by which the solid metals' calculated surface energies exceed their liquids' measured surface tensions), were 1.3 J/m² too high on average, and their differences hardly beat predicting none (1.15 against 1.26 J/m²). The work functions of 41 faces, nearly all of elements, were 0.31 eV off, and 0.11 eV too low on average. Works between other compounds, and the distance, are unchecked. About a fifth of the library was added after this comparison: most of its magnets, ordered alloys and semimetals, every crystal of over 24 atoms, and those with Pr, Nd or a noble gas.", "properties": {"work of separation": {"bar": "missed, with an error in a change of 1.18 J/m², against a bar of 0.45 and 1.44 for predicting no change", "least_change_taken_as_resolved": "1.45 J/m²"}, "contact potential": {"bar": "missed, with an error in a change of 0.41 eV, against a bar of 0.30 and 0.82 for predicting no change", "least_change_taken_as_resolved": "0.45 eV"}}}, "warnings": ["Nothing tests how far the two crystals would react in time, or whether this interface could be grown. Other faces, endings or oxygen contents can give very different values."], "substrate": {"formula": "Al", "space_group": "Fm-3m", "lattice_lengths_A": [3.978, 3.978, 3.978], "face": "(111)", "cells_in_the_ending": 1, "outer_planes_before_relaxing": "Al, Al at 2.3 Å", "bare_work_function_eV": 4.15}, "film": {"formula": "Nb5Si3", "space_group": "I4/mcm", "lattice_lengths_A": [10.031, 10.031, 5.051], "face": "(101)", "cells_in_the_ending": 1, "outer_planes_before_relaxing": "Nb, NbSi at 0.5 Å, Nb₂Si at 0.8 Å, Si at 1.2 Å", "on_the_relaxed_bare_face": "each element's outermost atom lies at a depth of 0.0 Å for Nb and 0.4 Å for Si", "note": "The lattice lengths are the unstrained crystal's, and the bare levels the strained film's.", "bare_work_function_eV": 3.94}, "fit": "1 cell of Nb₅Si₃(101) on 8 of Al(111), with [1-1-1] along [2-31], in 54.8 Å² and 96 atoms; the film is strained by +0.2% and −2.9% in the plane and +1.1% along its normal", "values": {"work_of_separation_J_per_m2": 3.05, "shortest_distance_across_A": 2.59, "contact_potential_eV": -0.21}, "standard_errors": {}, "definitions": {"work_of_separation_J_per_m2": "The energy to part the interface into two relaxed slabs, with the film still strained.", "shortest_distance_across_A": "The shortest distance between an atom of the substrate and one of the film.", "contact_potential_eV": "The film's work function less the substrate's, on the bare faces that join."}, "search": ["the learned potential PET-MAD, with D3's dispersion, relaxed 48 placings of 3 pairs of endings, and has a work of separation of 3.49 J/m² for this one", "Nb₅Si₃ ends, before relaxing and in one cell of its face, in Nb, NbSi at 0.5 Å, Nb₂Si at 0.8 Å, Si at 1.2 Å"], "other_endings": ["in the same DFT with Nb₅Si₃ ending in Nb, Nb at 0.7 Å, NbSi at 1.2 Å, Nb₂Si at 1.5 Å, which ranks 0.25 J/m² behind: contact potential −0.47 eV and work of separation 2.93 J/m², with a bare work function of 3.69 eV for Nb₅Si₃ and Nb–Al nearest across (its joined cell's furthest atom, of Al, moved 0.91 Å)", "in the same DFT with Nb₅Si₃ ending in NbSi, Nb₂Si at 0.4 Å, Si at 0.8 Å, Nb at 1.2 Å, which ranks 0.27 J/m² behind: contact potential −0.14 eV and work of separation 2.90 J/m², with a bare work function of 4.01 eV for Nb₅Si₃ and Nb–Al nearest across (its joined cell's furthest atom, of Al, moved 0.77 Å)"], "bonding": "shortest distance across 2.59 Å (Si–Al, the film's atom first); contacts within 1.17 times their covalent radii and 0.7 Å of both atoms' shortest: Si–Al 7.3 per nm² at 2.59–2.71 Å, Nb–Al 29.2 per nm² at 2.65–3.27 Å", "structure": {"cell_A": [[-1.406, 7.308, 0.0], [-7.032, -2.436, 0.0], [0.0, 0.0, 40.32]], "symbols": "Al Al Al Al Al Al Al Al Al Al Al Al Al Al Al Al Al Al Al Al Al Al Al Al Al Al Al Al Al Al Al Al Al Al Al Al Al Al Al Al Al Al Al Al Al Al Al Al Nb Si Nb Nb Si Nb Si Nb Nb Si Nb Nb Si Nb Si Nb Nb Si Nb Nb Si Nb Si Nb Nb Si Nb Nb Si Nb Si Nb Nb Si Nb Nb Si Nb Si Nb Nb Si Nb Nb Si Nb Si Nb", "substrate_atoms": 48, "positions_from_the_learned_potential_A": [[-4.22, 0.8, 7.29], [-5.62, 1.62, 9.61], [-5.63, 0.0, 11.9], [-4.22, 0.81, 14.2], [-5.63, 1.61, 16.45], [-5.59, -0.19, 18.98], [-5.63, 3.24, 7.29], [-7.03, 4.06, 9.61], [-7.03, 2.44, 11.9], [-5.63, 3.25, 14.2], [-7.01, 4.05, 16.48], [-7.06, 2.12, 18.63], [-1.41, 0.8, 7.29], [-2.81, 1.62, 9.61], [-2.81, 0.0, 11.9], [-1.41, 0.81, 14.2], [-2.81, 1.66, 16.49], [-2.81, 0.1, 18.63], [-2.81, 3.24, 7.29], [-4.22, 4.06, 9.61], [-4.22, 2.44, 11.9], [-2.81, 3.25, 14.2], [-4.21, 4.07, 16.49], [-4.36, 2.33, 18.73], [-4.22, 5.67, 7.29], [-4.22, -0.82, 9.61], [-5.63, 4.87, 11.9], [-4.22, 5.68, 14.2], [-4.24, -0.82, 16.51], [-5.38, 4.98, 18.86], [-5.63, -1.63, 7.29], [-7.03, -0.82, 9.61], [0.0, 0.0, 11.9], [-5.63, -1.62, 14.2], [-7.04, -0.74, 16.57], [-0.1, 0.05, 18.64], [-7.03, 0.8, 7.29], [-1.4, 4.06, 9.61], [-1.41, 2.44, 11.9], [-7.03, 0.81, 14.2], [-1.46, 4.04, 16.49], [-1.6, 2.46, 19.78], [-1.41, 5.67, 7.29], [-2.81, 6.49, 9.61], [-2.81, 4.87, 11.9], [-1.41, 5.68, 14.2], [-2.82, 6.51, 16.43], [-2.68, 4.86, 18.86], [-5.29, 5.93, 33.03], [-7.22, 1.45, 32.62], [-2.19, 5.55, 32.43], [-6.64, -1.06, 32.63], [-4.04, 3.72, 32.6], [-4.68, 1.15, 32.18], [-2.2, 0.38, 32.13], [-6.51, 3.78, 31.65], [-2.11, 2.81, 31.07], [-5.0, -1.08, 30.61], [-3.98, 5.36, 30.34], [-0.35, 0.39, 30.29], [-4.58, 2.82, 30.19], [-6.5, 0.97, 30.01], [-1.42, 5.09, 29.81], [-3.35, 0.65, 29.42], [-6.38, 3.98, 28.71], [-1.27, 1.95, 28.35], [-3.21, 3.64, 28.09], [-2.31, 6.69, 27.95], [-5.13, 1.82, 27.95], [-5.76, -0.74, 27.8], [-4.73, 5.72, 27.56], [-7.62, 1.8, 27.16], [-3.21, 0.85, 26.46], [-7.51, 4.24, 26.06], [-5.07, 3.4, 25.82], [-2.89, 5.7, 25.66], [-5.7, 0.83, 25.69], [-0.58, 1.45, 25.55], [-2.53, 3.14, 25.27], [-4.46, -1.33, 24.9], [-7.48, 2.0, 24.19], [-2.42, -0.04, 23.77], [-4.35, 1.68, 23.6], [-3.47, 4.7, 23.37], [-6.24, -0.17, 23.43], [-8.29, 4.59, 23.34], [-5.83, 3.73, 23.02], [-1.7, 2.23, 22.64], [-4.33, -1.14, 21.93], [-1.61, 4.65, 21.64], [-6.2, 1.34, 21.22], [-4.05, 3.68, 20.96], [-6.8, -1.17, 21.18], [-3.02, 6.74, 20.97], [-3.58, 1.16, 21.06], [-7.06, 3.93, 20.63]], "relaxed_positions_A": [[-4.22, 0.8, 7.29], [-5.62, 1.62, 9.61], [-5.63, 0.0, 11.9], [-4.22, 0.81, 14.2], [-5.61, 1.61, 16.44], [-5.6, -0.18, 18.96], [-5.63, 3.24, 7.29], [-7.03, 4.06, 9.61], [-7.03, 2.44, 11.9], [-5.63, 3.25, 14.2], [-7.0, 4.04, 16.48], [-7.04, 2.13, 18.63], [-1.41, 0.8, 7.29], [-2.81, 1.62, 9.61], [-2.81, 0.0, 11.9], [-1.41, 0.81, 14.2], [-2.78, 1.65, 16.48], [-2.82, 0.09, 18.64], [-2.81, 3.24, 7.29], [-4.22, 4.06, 9.61], [-4.22, 2.44, 11.9], [-2.81, 3.25, 14.2], [-4.2, 4.07, 16.47], [-4.37, 2.32, 18.73], [-4.22, 5.67, 7.29], [-4.22, -0.82, 9.61], [-5.63, 4.87, 11.9], [-4.22, 5.68, 14.2], [-4.22, -0.81, 16.49], [-5.37, 4.95, 18.78], [-5.63, -1.63, 7.29], [-7.03, -0.82, 9.61], [0.0, 0.0, 11.9], [-5.63, -1.62, 14.2], [-7.02, -0.76, 16.53], [-0.11, 0.09, 18.63], [-7.03, 0.8, 7.29], [-1.4, 4.06, 9.61], [-1.41, 2.44, 11.9], [-7.03, 0.81, 14.2], [-1.43, 4.05, 16.47], [-1.59, 2.47, 19.77], [-1.41, 5.67, 7.29], [-2.81, 6.49, 9.61], [-2.81, 4.87, 11.9], [-1.41, 5.68, 14.2], [-2.81, 6.5, 16.43], [-2.65, 4.9, 18.84], [-5.28, 5.91, 33.08], [-7.21, 1.43, 32.66], [-2.17, 5.53, 32.48], [-6.63, -1.08, 32.67], [-4.03, 3.7, 32.65], [-4.67, 1.14, 32.23], [-2.18, 0.36, 32.17], [-6.49, 3.77, 31.7], [-2.1, 2.8, 31.12], [-4.98, -1.1, 30.65], [-3.96, 5.34, 30.39], [-0.33, 0.37, 30.34], [-4.56, 2.8, 30.23], [-6.48, 0.95, 30.05], [-1.4, 5.08, 29.85], [-3.33, 0.64, 29.46], [-6.36, 3.96, 28.76], [-1.26, 1.93, 28.4], [-3.2, 3.62, 28.13], [-2.3, 6.68, 28.0], [-5.11, 1.81, 28.0], [-5.74, -0.76, 27.85], [-4.71, 5.7, 27.6], [-7.6, 1.79, 27.2], [-3.2, 0.84, 26.51], [-7.49, 4.23, 26.11], [-5.06, 3.39, 25.86], [-2.88, 5.69, 25.7], [-5.68, 0.81, 25.72], [-0.57, 1.43, 25.56], [-2.51, 3.12, 25.3], [-4.46, -1.35, 24.91], [-7.46, 1.99, 24.24], [-2.39, -0.04, 23.81], [-4.34, 1.67, 23.62], [-3.45, 4.69, 23.38], [-6.24, -0.18, 23.43], [-8.27, 4.58, 23.33], [-5.82, 3.72, 23.04], [-1.68, 2.24, 22.64], [-4.32, -1.15, 21.96], [-1.57, 4.68, 21.68], [-6.17, 1.37, 21.25], [-4.04, 3.7, 20.97], [-6.8, -1.16, 21.16], [-3.01, 6.74, 20.98], [-3.55, 1.17, 21.05], [-7.01, 3.97, 20.61]], "largest_force_eV_per_A": 0.026}, "run_times": ["structure search with the learned potential PET-MAD and D3 (96 atoms): 263 s on 16 vCPUs (AMD EPYC).", "r²SCAN+rVV10 relaxation of a slab in our DFT code, 7 runs (48 to 96 atoms): 25 to 95 s each on 16 vCPUs (AMD EPYC).", "r²SCAN+rVV10 single point of a slab in our DFT code, 7 runs (48 to 96 atoms): 14 to 82 s each on 16 vCPUs (AMD EPYC)."]}